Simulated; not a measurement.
{"formula": "Cs3Ba2NpO6", "space_group": "C2/m", "property": "effective masses", "method": {"name": "r²SCAN without spin–orbit coupling or phonons, as the bare bands' conductivity masses, averaged over each edge's carriers at 300 K", "program": "The DFT code and BoltzTraP2 26.3.1"}, "notes": ["A carrier's mass is the harmonic mean over directions.", "The distance to the next band is the least at one k-point, among the states within 0.1 eV of the edge.", "A density-of-states mass is that of one band with both spins which would hold as many carriers.", "The moments are held in their order, which a real crystal may have lost at 300 K. Another order, even of nearly the same energy, can halve or double a heavy mass.", "Values are capped at 50 mₑ. A heavier mass is only rough, and the interpolation's noise can make it far too light.", "In reality an actinide's 5f bands are much changed by spin–orbit coupling and by correlation, which are left out, so the figures for any edge that is made of them are only a rough guide.", "Coordinates of k are in the reciprocal axes of the conventional cell.", "The remaining notes are on the crystal's structure and ground state.", "A partly filled 5f shell has several states in r²SCAN, and a calculation can end in one that is up to 0.1 eV per atom above the lowest, with another gap and another ranking of the magnetic orders.", "The ground state's moments on neptunium are the spins alone, without the orbital moments that spin–orbit coupling brings. The real moments on neptunium, and their order, may be quite different, or they may vanish.", "r²SCAN puts the filled 5f levels of neptunium too high and the empty ones too low, so the real gap may be much wider than r²SCAN's, as it was by 1.5 to 2 eV in our tests of three dioxides.", "r²SCAN can choose the wrong magnetic order, or give one to a crystal that really has none."], "caution": "Some of these results are doubtful; see the notes after them.", "values": {"electron_mass_mₑ": 3.5, "electron_masses_by_direction_mₑ": {"at 9° from the normal to the bc plane": 2.6, "at 9° from c": 2.9, "along b": 8.3}, "electron_density_of_states_mass_mₑ": 3.6, "effective_density_of_conduction_states_at_300_K_per_cm3": 1.7e+20, "conduction_bottom_at": "near k = (0.58, 0, −0.53)", "distance_to_the_next_conduction_band_of_its_spin_eV": 0.01, "distance_to_the_conduction_bottom_of_the_other_spin_eV": 0.06, "hole_mass_mₑ": 24, "hole_masses_by_direction_mₑ": {"along [101]": 12, "at 4° from [10−1]": 34, "along b": "over 50"}, "hole_density_of_states_mass_mₑ": 10, "effective_density_of_valence_states_at_300_K_per_cm3": 8.2e+20, "valence_top_at": "near k = (0.58, 0, −0.53)", "distance_to_the_next_valence_band_of_its_spin_eV": 0.5, "distance_to_the_valence_top_of_the_other_spin_eV": 1.95}, "structure": {"cell": {"a": 6.684, "b": 11.501, "c": 7.139, "beta": 107.63}, "sites": [["Cs", "2a", 0, 0, 0], ["Cs", "4g", 0, 0.3344, 0], ["Ba", "4h", 0, 0.165, 0.5], ["Np", "2d", 0, 0.5, 0.5], ["O", "4i", 0.2793, 0, 0.6816], ["O", "8j", 0.1946, 0.3654, 0.6727]], "relaxed_in": "r²SCAN", "starting_structure": "a calculated one from the Alexandria database"}, "ground_state": {"method": "r²SCAN", "program": "dft", "energy_above_hull_meV_per_atom": 0, "magnetic_order": "ferromagnetic", "kind_of_order_is_decided_in_this_method": false}, "notes_on_the_results": {"notes": ["Holes, whose edge lies at a point near k = (0.58, 0, −0.53): 12.5 mₑ along [101], 33.7 at 4° from [10−1] and 72 along b, with a harmonic mean of 24.3. Their density-of-states mass, that of one band with both spins which would hold as many carriers as all their valleys do, is 10.2 mₑ. At the edge's own wavevector, the next band of its spin lies 0.59 eV lower. Among the states within 0.1 eV of the edge, that vertical distance falls to about 0.50 eV. The other spin's edge lies about 1.95 eV lower.", "HSE06 puts the conduction bottom at zone-boundary point k = (0.5, 0.5, −0.5), so the electrons' masses may differ from these.", "HSE06 puts the valence top at zone-boundary point k = (0, 1, 0), so the holes' masses may differ from these.", "The gap of these bands, 1.06 eV, is well under HSE06's, 2.72, so their edges may be other states than the real ones, or have other shapes.", "The remaining notes are on the crystal's structure and ground state.", "The magnetic order is undecided, since the states that were compared may fill their orbitals differently."], "on_the_method": {"known_error": "We have no test on magnets or on bands as narrow as its electrons' and holes', whose masses depend strongly on the functional, and whose real carriers often hop as small polarons."}}, "run_times": {"this_property": ["r²SCAN single point with band energies, 6 runs (12 atoms, 160 k-points, spin-polarised): from 21 s (bands at 2 k-points) to 98 s (bands at 271 k-points) on 16 vCPUs, summing to 5.9 min.", "BoltzTraP2, band interpolation and Boltzmann transport (12 atoms, 8 bands, 570 irreducible k-points): 6 s on 4 vCPUs (AMD EPYC).", "Together these used 94 vCPU-minutes."]}}